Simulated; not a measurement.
{"formula": "Y12Co6In", "space_group": "Im-3", "property": "magnetic ground state among collinear orders", "method": {"name": "r²SCAN", "program": "dft", "known_error": "On metals of V to Ni other than oxides and halides in our tests, it told rightly whether a magnet has a net moment or is an antiferromagnet in 82 of 96, made strong magnets' net moments 14% too large on average, and gave moments to 13 of 22 that have no magnetic order. Its competing phases and elements may have used any of our builds. Put on one zero, their energies agreed within 0.13 meV per atom in nine of ten, but about one magnetic run in fifty ended in another state."}, "notes": ["The moments are spins alone, and a site's is that within a sphere whose radius is about 0.4 of its atom's shortest bond.", "Moments that are too large can reverse the polarisation's sign, as they do in iron.", "r²SCAN puts the magnetic metals Cr, Fe and Co too low in energy beside many of their compounds, so one that has been made can seem unstable, most of all where that element is among its competing phases.", "In our tests r²SCAN made most magnetic metals' net moments too large, a few by over half. A weak moment can be several times too large, and even a large one may not be real."], "caution": "Some of these results are doubtful; see the notes after them.", "values": {"magnetic_order": "ferrimagnetic", "kind_of_order_is_decided_in_this_method": true, "net_moment_μB_per_formula_unit": 1.09, "magnetisation_T": 0.028, "site_moments_μB": {"Y": -0.13, "Co": 1.04}, "spin_polarisation_at_fermi_level_percent": -41, "list_of_orders": [{"order": "parallel spins on Co", "energy_meV_per_magnetic_atom": 0}, {"order": "spins opposed in none of the Co–Co pairs at 2.17 Å, 1/3 at 3.94 Å and all at 7.40 Å", "energy_meV_per_magnetic_atom": 17.4}, {"order": "spins opposed in none of the Co–Co pairs at 2.17 Å, 2/3 at 3.94 Å and none at 7.40 Å", "energy_meV_per_magnetic_atom": 27}, {"order": "spins opposed in none of the Co–Co pairs at 2.17 Å, all at 3.94 Å and all at 7.40 Å", "energy_meV_per_magnetic_atom": 40}, {"order": "spins opposed in all of the Co–Co pairs at 2.17 Å, half at 3.94 Å and all at 7.40 Å (0.4 μB on Co)", "energy_meV_per_magnetic_atom": 60}]}, "structure": {"cell": {"a": 9.744}, "sites": [["Y", "24g", 0, 0.191, 0.302], ["Co", "12e", 0.1112, 0, 0.5], ["In", "2a", 0, 0, 0]], "relaxed_in": "r²SCAN", "starting_structure": "a calculated one from the Alexandria database"}, "ground_state": {"method": "r²SCAN", "program": "dft", "energy_above_hull_meV_per_atom": 15}, "notes_on_the_results": {"notes": ["By their coarse meshes of k-points, the list's energies can be several meV off.", "The polarisation is averaged over about 0.1 eV, and is negative since it favours the minority spin.", "The sites' moments are largely cancelled by an opposed spin that is spread over the other atoms and between them.", "This is the lowest state found from seven collinear starts. The list's distances and energies, per Co, are from rougher runs with fewer k-points, on the structure relaxed from parallel spins. With the two compared states relaxed and with the full k-points, the best other state whose large spins aren't parallel lies 14.6 meV per Co higher. The list leaves out further states, from +61 up.", "It isn't a half-metal: the minority spin has a gap of 0.10 eV, but the Fermi level lies 0.17 eV below it."]}}